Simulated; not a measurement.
{"formula": "Ag6CuCl8", "space_group": "P-1", "property": "Bader charges", "method": {"name": "r²SCAN+U+rVV10 (U = 3 eV on Cu), with Bader's analysis of the density", "program": "our DFT code", "known_error": "In our tests on over 100 crystals, our DFT code's and VASP's mean charges of an element differed by 0.01 e in the median, and by about 0.3 e at most, in perchlorates, where our DFT code's match a calculation with all the electrons."}, "notes": ["Sites are numbered by element in the order of the structure's list, and are given only where an element's atoms differ by 0.05 e or more.", "A Bader charge is not an oxidation state: in a salt it's usually smaller, and in an alloy it also counts how the atoms share the space.", "Our own script averages the atoms' charges, and gives any maximum of the density on a bond between two like atoms of a non-metal or metalloid to those atoms.", "The remaining notes are on the crystal's structure and ground state.", "In our tests on five chlorides and bromides, the gap in r²SCAN with a U was up to 1.5 eV too narrow.", "r²SCAN+U+rVV10 can choose the wrong magnetic order, or give one to a crystal that really has none.", "Where Cu is beyond divalent, the gap and the moments can be false: r²SCAN with a U gave both to LaCuO₃, whose films are paramagnetic metals (Wang et al., arXiv:2504.07369, 2025)."], "caution": "The crystal's structure or ground state is in some doubt; see the notes after the results.", "structure": {"cell": {"a": 3.775, "b": 8.141, "c": 11.547, "alpha": 95.07, "beta": 89.66, "gamma": 102.62}, "sites": [["Ag", "2i", 0.3178, 0.6332, 0.112], ["Ag", "2i", 0.6995, 0.3898, 0.5573], ["Ag", "2i", 0.3545, 0.7409, 0.7508], ["Cu", "1a", 0, 0, 0], ["Cl", "2i", 0.1356, 0.2985, 0.0528], ["Cl", "2i", -0.1143, 0.7523, 0.5821], ["Cl", "2i", 0.2285, 0.4077, 0.7268], ["Cl", "2i", 0.3751, 0.9672, 0.146]], "relaxed_in": "r²SCAN+U+rVV10 (U = 3 eV on Cu)", "starting_structure": "a calculated one from the Alexandria database"}, "values": {"mean_charges_e": {"Ag": 0.62, "Cu": 0.94, "Cl": -0.58}, "charges_of_unlike_sites_e": {"Ag1": 0.64, "Ag2": 0.58, "Ag3": 0.62}, "mean_basin_volumes_Å3": {"Ag": 19.1, "Cu": 11.4, "Cl": 25.0}}, "ground_state": {"method": "r²SCAN+U+rVV10", "program": "our DFT code", "energy_above_hull_meV_per_atom": 49, "magnetic_order": "antiferromagnetic", "kind_of_order_is_decided_in_this_method": false}, "notes_on_the_results": {"notes": ["The basins leave out 5% of the cell, where the density is under 0.001 electrons per bohr³.", "The remaining notes are on the crystal's structure and ground state.", "The crystal's relaxation moved far from the starting structure.", "The magnetic order is undecided, since the lowest states are too close to rank with confidence."]}, "run_times": {"this_property": ["Our DFT code, r²SCAN+U+rVV10 single point with Bader charges (30 atoms, 64 k-points, spin-polarised): 72 s on 16 vCPUs (AMD EPYC)."]}}